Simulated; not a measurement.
{"formula": "PdCuAu6", "space_group": "P4/mmm", "property": "electric field gradients and quadrupole couplings", "method": {"name": "r²SCAN", "program": "dft", "known_error": "These runs use's own PAW data, which differ from the ground state's."}, "notes": ["The gradients are for atoms at rest. Vzz is the tensor's principal value of largest size. A coupling is the size of eQVzz/h, for the isotope's tabulated quadrupole moment Q (Stone, IAEA, INDC(NDS)-0833, 2021). A site's number counts its element's sites in the structure's order.", "Spin–orbit coupling is left out, which can move the gradients at and beside Au. In our tests it moved some heavy elements' by next to nothing, and Bi's in Bi₂Se₃ by over half."], "caution": "Some of these results are doubtful; see the notes after them.", "values": {"sites": {"Pd": {"Vzz_1e21_V_per_m2": null}, "Cu": {"Vzz_1e21_V_per_m2": -0.11, "asymmetry": 0.0, "isotope": "63Cu", "quadrupole_coupling_size_MHz": 0.604, "highest_NQR_line_MHz": 0.302}, "Au1": {"Vzz_1e21_V_per_m2": 3.93, "asymmetry": 0.0, "Vzz_axis": "along c", "isotope": "197Au", "quadrupole_coupling_size_MHz": 52.0, "highest_NQR_line_MHz": 26.0}, "Au2": {"Vzz_1e21_V_per_m2": -5.55, "asymmetry": 0.0, "Vzz_axis": "along c", "isotope": "197Au", "quadrupole_coupling_size_MHz": 73.4, "highest_NQR_line_MHz": 36.7}, "Au3": {"Vzz_1e21_V_per_m2": -1.23, "asymmetry": 0.41, "Vzz_axis": "at right angles to c", "isotope": "197Au", "quadrupole_coupling_size_MHz": 16.3, "highest_NQR_line_MHz": 8.36}}}, "structure": {"cell": {"a": 4.037, "c": 8.089}, "sites": [["Pd", "1a", 0, 0, 0], ["Cu", "1b", 0, 0, 0.5], ["Au", "1c", 0.5, 0.5, 0], ["Au", "1d", 0.5, 0.5, 0.5], ["Au", "4i", 0, 0.5, 0.2552]], "relaxed_in": "r²SCAN", "starting_structure": "a calculated one from the Alexandria database"}, "ground_state": {"method": "r²SCAN", "program": "dft", "energy_above_hull_meV_per_atom": 9, "magnetic_order": "none"}, "notes_on_the_results": {"notes": ["In 10²¹ V/m², Vzz comes out as +0.16 (asymmetry 0.00) at Pd. That isn't given as a value, since it changes much with the k-points.", "At Au1, a coarser mesh of k-points changes the gradient by 7%.", "At Au3, a coarser mesh of k-points changes the gradient by 12%.", "By Löwdin's projections in the DFT code, Au1's d orbitals hold 9.76 electrons, and dxy + dx²−y² − (dxz + dyz)/2 − dz² is +0.01, with z along the axis of Vzz; Au2's d orbitals hold 9.77 electrons, and dxy + dx²−y² − (dxz + dyz)/2 − dz² is +0.01, with z along the axis of Vzz; Au3's d orbitals hold 9.76 electrons, and dxy + dx²−y² − (dxz + dyz)/2 − dz² is +0.01, with z along the axis of Vzz. These counts move charge from anions to cations, so they compare only between sites with like neighbours, and to about 0.03 electron. A positive imbalance makes Vzz more positive, but uneven p orbitals, which aren't counted, often outweigh it.", "The gradient at Au1, Au2 and Au3 is less sure than the known error says. Those of linear gold(I) were 11 to 38% too small, and those of square-planar gold(III) up to 1.9 mm/s off, most of all where the measured one is near zero.", "At Cu, a coarser mesh of k-points may change the gradient by up to a quarter, or by 0.04 × 10²¹ V/m² where it is small."]}, "run_times": {"this_property": ["r²SCAN single point with electric field gradients (8 atoms, 2,800 k-points): 36 s on 4 vCPUs (Intel Xeon).", "r²SCAN single point with electric field gradients on a coarser k-mesh as a check (8 atoms, 1,440 k-points): 34 s on 4 vCPUs (Intel Xeon).", "r²SCAN single point (8 atoms, 648 k-points): 29 s on 4 vCPUs (AMD EPYC).", "Together these used 6.6 vCPU-minutes."]}}